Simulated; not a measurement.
{"formula": "Fr2AgBiF6", "space_group": "Fm-3m", "property": "refractive index and optical absorption", "method": {"name": "r²SCAN by independent particles, moved to HSE06's gap, without excitons, local fields, phonons or spin–orbit coupling", "program": "dft", "known_error": "In our tests on 54 crystals with direct gaps over 1.2 eV, it missed the refractive index measured below the gap by 3% on average, while Abbe numbers were about a quarter too high, and absorption near the edge was often only half the measured."}, "notes": ["If p, d or f levels of Bi form a band edge, spin–orbit coupling mixes them, which can brighten a weak or forbidden transition, though not one that parity forbids.", "The onsets share the error of HSE06's gap. In our tests on 56 compounds of Tl, Pb or Bi, HSE06 without spin–orbit coupling missed the measured gap by 0.5 eV on average, and was usually too wide.", "Coordinates of k are in the reciprocal axes of the conventional cell.", "The remaining notes are on the crystal's structure and ground state.", "Nearly all the compounds of Fr from which the hull is built are copies of like elements' compounds, so a missing competing phase is likelier than usual.", "r²SCAN puts Cu's and Ag's filled d levels too high, so such a compound's gap is typically 1 to 2 eV too narrow, and can close.", "With spin–orbit coupling a gap in r²SCAN is usually too narrow, so it needn't be nearer the real one than the gap without."], "caution": "Some of these results are doubtful; see the notes after them.", "structure": {"cell": {"a": 9.422}, "sites": [["Fr", "8c", 0.25, 0.25, 0.25], ["Ag", "4a", 0, 0, 0], ["Bi", "4b", 0.5, 0.5, 0.5], ["F", "24e", 0.2597, 0, 0]], "relaxed_in": "r²SCAN", "starting_structure": "a guess, made by putting other elements into another crystal's structure, with its cell estimated from like compounds, by learned potentials and a fit to DFT's volumes"}, "values": {"refractive_index_at_long_wavelengths": 1.69, "electronic_permittivity": 2.85, "refractive_index_at_589_nm": 1.71, "abbe_number": 37, "onset_of_direct_absorption_at_1_per_μm_eV": 5.22, "onset_above_band_gap_eV": 0.85, "onset_of_direct_absorption_at_10_per_μm_eV": 5.22, "direct_absorption_at_589_nm_per_μm": 0, "efficiency_of_an_ideal_solar_cell_0.5_μm_thick_by_direct_absorption_percent": 0.0}, "ground_state": {"method": "r²SCAN", "program": "dft", "energy_above_hull_meV_per_atom": 0, "magnetic_order": "none"}, "notes_on_the_results": {"notes": ["Every transition is moved up by 1.21 eV, which makes the least direct gap 5.22 eV, as in HSE06. The band gap in HSE06 is 4.38 eV, and without phonons nothing is absorbed between the two.", "The transition across r²SCAN's least direct gap, at a point near k = (0.7, 0.5, 0.29), is weak: its Kane energy 2|p|²/m is 0.74 eV, as a mean over polarisations. The first transition at that point whose mean Kane energy is 1 eV or more lies 1.45 eV higher. But absorption is strong just above that gap, so the transition across the least direct gap doesn't describe the edge.", "Up to 12 eV, the mean ε₂, smoothed by 0.1 eV, has 5 peaks, of which the lowest in energy and the most prominent are 2.2 at 5.3 eV, 2.8 at 6.3 eV, 2.0 at 8.1 eV and 2.8 at 10.2 eV.", "Spin–orbit coupling, which is left out, narrows the least direct gap by 0.87 eV, and may move the onsets by as much."]}, "run_times": {"this_property": ["HSE06 single point with band energies (10 atoms, 3×3×3 k-mesh, bands at 4 k-points): 13 s on 16 vCPUs (Intel Xeon).", "r²SCAN single point with independent-particle optics, 2 runs (10 atoms, 5×5×5 k-mesh): 14 s (1 k-point for the optics, 22 empty bands) and 84 s (41 empty bands, k·p interpolation between the k-points) on 4 vCPUs (Intel Xeon).", "Together these used 10 vCPU-minutes."]}}